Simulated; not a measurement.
{"formula": "Sc2Zn16In", "space_group": "R3m", "property": "relaxed structure and formation energy", "method": {"name": "r²SCAN", "program": "dft", "known_error": "On alloys and other crystals with few anions or none in our tests, it missed measured formation enthalpies by 0.05 eV per atom and volumes by 1.5% on average. Its competing phases and elements may have used any of our builds. Put on one zero, their energies agreed within 0.13 meV per atom in nine of ten, but about one magnetic run in fifty ended in another state."}, "notes": ["A learned potential took the relaxation's first steps, and DFT finished it. No distortion of lower symmetry was looked for, except any that an order of spins or orbitals brings, so the crystal may be unstable against one.", "The hull is built from a list of measured and predicted phases of these elements, in the same method. Most of those were relaxed by a learned potential and then loosely by DFT, which in a few left the potential's cell as it was.", "In our tests the cohesive energies of 22 transition metals missed by 0.4 eV per atom on average, and a compound carries its elements' errors in proportion.", "The states at the Fermi level are averaged over about 0.1 eV.", "A label such as Sc1 counts that element's sites, in the structure's order.", "The formation energy is relative to hcp Sc (ferromagnetic in r²SCAN, unlike the real metal; the moments lower that metal by about 40 meV per Sc atom), hcp Zn and tetragonal In.", "Our list of phases has no other structure of this formula, so none was compared."], "structure": {"cell": {"a": 8.86, "c": 12.879}, "sites": [["Sc", "3a", 0, 0, 0], ["Sc", "3a", 0, 0, 0.3244], ["Zn", "3a", 0, 0, 0.5515], ["Zn", "9b", 0.1611, 0.8389, 0.4919], ["Zn", "9b", 0.1621, 0.8379, 0.1471], ["Zn", "9b", 0.177, 0.823, 0.838], ["Zn", "18c", 0.0008, 0.3105, 0.6586], ["In", "3a", 0, 0, 0.7599]], "relaxed_in": "r²SCAN", "before_relaxation": {"source": "a calculated one from the Alexandria database", "space_group": "R3m", "cell": {"a": 8.988, "c": 13.066}, "sites": [["Sc", "3a", 0, 0, 0], ["Sc", "3a", 0, 0, 0.3225], ["Zn", "3a", 0, 0, 0.5503], ["Zn", "9b", 0.1611, 0.8389, 0.4904], ["Zn", "9b", 0.1618, 0.8382, 0.1456], ["Zn", "9b", 0.1782, 0.8218, 0.837], ["Zn", "18c", 0.0013, 0.3122, 0.6573], ["In", "3a", 0, 0, 0.7588]]}}, "values": {"formation_energy_eV_per_atom": -0.196, "energy_above_hull_meV_per_atom": 14, "cohesive_energy_eV_per_atom": 1.99, "band_gap_eV": 0.0, "states_at_fermi_level_per_eV_per_atom": 0.2, "unenhanced_sommerfeld_coefficient_mJ_per_K2_per_mol_of_atoms": 0.47, "density_g_per_cm3": 7.12, "volume_Å3_per_atom": 15.36, "magnetic_order": "none", "dimensions_of_bonding": 3, "is_polar": true, "nearest_neighbours_Å": {"Zn–Zn": 2.46, "Zn–In": 2.68, "Sc–Zn": 2.92}, "neighbours": {"Sc1": "18 Zn at 3.06 to 3.47 Å and 1 In at 3.09 Å", "Sc2": "19 Zn at 2.92 to 3.38 Å", "Zn1": "12 Zn (3 at 2.59, 3 at 2.78 and 6 at 3.07 Å), 1 In at 2.68 Å and 1 Sc at 2.92 Å", "Zn2": "9 Zn at 2.55 to 2.69 Å, 1 In at 2.77 Å and 2 Sc at 3.28 and 3.47 Å [icosahedron]", "Zn3": "9 Zn at 2.46 to 2.78 Å and 3 Sc (1 at 3.13, 1 at 3.31 and 1 at 3.38 Å) [distorted icosahedron]", "Zn4": "8 Zn at 2.46 to 2.71 Å, 1 In at 2.90 Å and 3 Sc (1 at 3.11, 1 at 3.26 and 1 at 3.42 Å) [distorted icosahedron]", "Zn5": "9 Zn at 2.55 to 3.07 Å, 1 In at 3.04 Å and 2 Sc at 3.06 and 3.07 Å", "In": "13 Zn at 2.68 to 3.04 Å and 1 Sc at 3.09 Å"}, "lowest_mixture_of_other_formulas": [{"formula": "Sc2Zn17", "space_group": "R-3m", "share_of_atoms": 0.941, "formation_energy_eV_per_atom": -0.212, "structure_is_by_analogy": true}, {"formula": "Sc2In9", "space_group": "P-3m1", "share_of_atoms": 0.034, "formation_energy_eV_per_atom": -0.297, "structure_is_from": "our own calculations"}, {"formula": "In", "share_of_atoms": 0.025}], "energy_above_that_mixture_meV_per_atom": 14}, "notes_on_the_results": {"notes": ["No lower state came from starting with parallel or opposed spins."]}, "run_times": {"relaxation_and_ground_state": ["The learned potential PET-MAD, first guess at the structure, which DFT may not use (19 atoms): 11 s on 4 vCPUs (Intel Xeon).", "r²SCAN single point, 3 runs (19 atoms): from 29 s (32 k-points, spin-polarised) to 50 s (112 k-points, light settings) on 4 vCPUs (Intel Xeon), summing to 1.9 min.", "r²SCAN single point, 9 runs: from 8 s (19 atoms, 112 k-points, spin-polarised, light settings) to 71 s (38 atoms, 56 k-points, spin-polarised, light settings) on 16 vCPUs, summing to 4.2 min.", "r²SCAN relaxation, 2 runs (19 atoms, 4 steps): 26 s (175 k-points) and 39 s (400 k-points) on 16 vCPUs (Intel Xeon).", "r²SCAN single point with band energies (19 atoms, 175 k-points, bands at 98 k-points): 16 s on 16 vCPUs (AMD EPYC).", "Together these used 97 vCPU-minutes."]}}